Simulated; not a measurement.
{"formula": "Sr(OH)Br", "space_group": "C2/m", "property": "orbital make-up of the electronic states", "method": {"name": "r²SCAN, with Löwdin's projections of the states", "program": "our DFT code", "known_error": "In our tests on 61 crystals, our DFT code and VASP agreed within 0.05 eV on a centre and 1 point on a share nine times in ten, but another choice of orbitals often changes a share by 10 to 60% of itself, and typically moves a centre by 0.1 eV, or by 0.3 for an early metal's d and 0.7 for a metal's p."}, "notes": ["Our DFT code projects the states on free atoms' orbitals, made orthogonal by Löwdin's method, and our own script averages over energy, so counts and shares are approximate.", "A shell's centre is the mean energy of the middle 80% of its filled states, over all its element's atoms, and its marks are the means around their 10% and 90% points. Its count includes its share of the bonds, so a formally empty shell has one too.", "What a shell has below the lowest energy that is counted, as in the 2s bands of N, O and F, is left out, so its count can be short.", "Energies are from the valence-band top, and states are counted down to −12 eV. A shell may have gaps between its marks, so its centre is a mean and needn't be a level. Weight in a distant band can pull a mark far out, and the centre too.", "The shares of the highest filled and the lowest empty state are means over any states that are degenerate with them. Those within 0.3 eV can differ, since a flatter band nearby can outweigh that state.", "The empty d shell of Sr is projected on for the shares, and not for the counts.", "The d shell of Sr is wide enough to take in part of the neighbours' states, so its weight in the filled states can be too high.", "These states are calculated without spin–orbit coupling, which would split Br 4p.", "The remaining notes are on the crystal's structure and ground state.", "The gap in r²SCAN is typically 20 to 30% too narrow, by our tests."], "caution": "Some of these results are doubtful; see the notes after them.", "values": {"filled_shells": {"O 2p": {"electrons_per_atom": 5.2, "centre_eV": -1.6, "lower_mark_eV": -4.4, "upper_mark_eV": -0.3}, "H 1s": {"electrons_per_atom": 0.3, "centre_eV": -4.39, "lower_mark_eV": -4.6, "upper_mark_eV": -4.1}, "Br 4p": {"electrons_per_atom": 5.8, "centre_eV": -0.93, "lower_mark_eV": -1.6, "upper_mark_eV": -0.3}}, "shares_within_0.3_eV_of_the_valence_band_top_percent": {"Br 4p": 55, "O 2p": 42, "Sr 4d": 2, "the rest": 1}, "shares_within_0.3_eV_of_the_conduction_band_bottom_percent": {"H 1s": 6, "O 2p": 2, "Br 4p": 1, "Sr 4d": 1, "the rest": 89}, "shares_of_the_highest_filled_state_percent": {"Br 4p": 56, "O 2p": 41, "Sr 4d": 1, "the rest": 1}, "shares_of_the_lowest_empty_state_percent": {"H 1s": 5, "O 2p": 1, "Sr 4d": 1, "the rest": 92}}, "structure": {"cell": {"a": 11.072, "b": 4.3, "c": 7.292, "beta": 106.85}, "sites": [["Sr", "4i", 0.1999, 0, 0.2733], ["O", "4i", 0.3503, 0, 0.5986], ["H", "4i", 0.4402, 0, 0.618], ["Br", "4i", 0.1072, 0, 0.8191]], "relaxed_in": "r²SCAN", "starting_structure": "a calculated one from the Materials Project"}, "ground_state": {"method": "r²SCAN", "program": "our DFT code", "energy_above_hull_meV_per_atom": 0, "magnetic_order": "none"}, "notes_on_the_results": {"notes": ["The rest of the states lies in shells that aren't named, such as most elements' outer s, or in no orbital, as between the atoms. At the conduction-band bottom it is so large that the named shells are a poor description. Most metals' empty p shells aren't projected on, so their neighbours' counts and shares take in part of that weight."]}, "run_times": {"this_property": ["Our DFT code, r²SCAN single point with density of states, 2 runs (8 atoms, 196 k-points, 1,568-point k-mesh for the density of states): 14 to 15 s each on 16 vCPUs (AMD EPYC).", "Of these, the runs added for the analysis of the shells (methods run: r²SCAN) used 3.7 vCPU-minutes.", "Of these, the runs added for the analysis of the band edges (methods run: r²SCAN) used 4.0 vCPU-minutes.", "A calculation may also rest on runs that weren't added for it."]}}